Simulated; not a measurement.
{"fragment": "Mo(cyclo[CCHCHCHCH])(CO)2(NO)", "formula": "MoC7H4NO3", "face": "Mo(110)", "about": "Part of a network of reactions for the thermal atomic layer deposition of Mo on itself. The slab was cut from the crystal at rev-vdW-DF2's lattice (a = 3.149 Å), and is 6.7 Å thick, with its lowest 50% of atoms held. In rev-vdW-DF2's tests of this slab with Cl, CO and an adatom, a finer k-mesh than the energies' moved an energy of adsorption by up to 0.03 eV (1.5%), a wider cell (where the site was the same) by 0.02 eV (0.8%), and more held layers by 0.02 eV (0.9%), where the percentages are of those energies' mean size. ", "method": "Plane-wave PAW DFT. rev-vdW-DF2 made the structures and vibrations, from starts that learned potentials proposed, and r²SCAN+rVV10, optB88-vdW and RPBE are single points on those structures. optB88-vdW is close kin to rev-vdW-DF2, so their agreement shows little, and RPBE has no dispersion, so it binds large fragments too weakly. A star marks what is adsorbed. Each fragment is alone in its cell on a clean face, where a film that grows is crowded and rough. Energies are electronic, with no zero-point energy unless they say so. The slab is Mo100, with its lowest 50 atoms held, in a cell of 1.75 nm² by 25 Å, with a dipole correction. Its k-mesh is 2×2 shifted for structures and 3×3 for energies, which are extrapolated from a Gaussian smearing of 0.2 eV. Each energy had a search for lower electronic states. rev-vdW-DF2's also tested for a magnet, and the other methods have spin only where it found one. Free molecules and solids were relaxed in rev-vdW-DF2 too, in cells and meshes of their own, and each method has one cutoff for them and the slab. Atoms count as bonded within 1.22 times the sum of their covalent radii plus 0.1 Å, and hollows of different stacking aren't told apart. Wavenumbers are with the slab held still, so by the reduced mass the stretch of a bond to one of its atoms is too low, by up to about half where that atom is much the lighter.", "search": "The learned potential PET-MAD relaxed 112 starts, which were made by docking it at random sites. It then tried 96 changes to the lowest. Another learned potential relaxed 144 more starts. DFT relaxed 5 of the proposed structures. Its state came from none of those searches' starts, but from a second search or a saddle's descent.", "known_errors": ["Against 9 binding energies of H, O and small molecules on Ru, Rh and Ir, derived from measurements, the mean absolute error was 0.33 eV (29% of the mean size) in rev-vdW-DF2, 0.49 (43%) in r²SCAN+rVV10, 0.33 (29%) in optB88-vdW and 0.29 (25%) in RPBE. In rev-vdW-DF2, all of them were too strong. RPBE's error is mostly that of NH₃ and two alkanes, which it binds too weakly or not at all. In rev-vdW-DF2, 7 differences between them of over 0.2 eV (0.61 on average) were 25% off, and 100% had the right sign. So rev-vdW-DF2 missed our pass mark (0.2 eV and 25%, with differences under 50% off and 85% right in sign). Trends between faces are barely tested. No measured case had a halogen, a precursor or a large ligand, or was on Mo or a compound.", "In all 26 whole reactions that were checked against tabulated enthalpies (of metal halides, carbonyls and RuO₄), all four methods put the way from the gaseous precursor to the film too far uphill, by a mean 1.6 to 1.9 eV a molecule (47% to 57% of the mean size). Their spread doesn't show this error, and how it's shared among the steps is unknown.", "A random 75 early fragments were searched again, about three times as hard and from another seed. In rev-vdW-DF2 that found a state over 0.1 eV lower (3% of a mean formation energy) in 6 of them, by at most 0.8 eV. The larger ones among them had had about 50 to 65 starts on PET-MAD, where later ones have 112."], "first_starts_that_became_something_else_on_PET-MAD": {"Mo(cyclo[CCHCHCHCH])N(CO)2* + O*": 39, "Mo(cyclo[CCHCHCHCH])N(CO)* + CO* + O*": 8, "Mo(cyclo[C(CO)CHCHCHCH])N(CO)* + O*": 8, "Mo(cyclo[CCHCHCHCH])(CO)(NO)* + CO*": 7, "others": 14}, "formation_energy_eV": {"reaction": "Mo(solid) + 7 CH4(g) + 3 H2O(g) + NH3(g) → Mo(cyclo[CCHCHCHCH])(CO)2(NO)* + 16.5 H2(g)", "rev-vdW-DF2": 6.1, "r²SCAN+rVV10": 7.12, "optB88-vdW": 6.03, "RPBE": 9.96, "range": "3.93 eV, 54% of their mean size (1.09 eV without RPBE)", "signs": "agree"}, "in_rev-vdW-DF2": {"bonded": "Mo to 3 Mo; C to 2 Mo (×4); C to 1 Mo; C to 3 Mo (×2); O to 2 Mo; N to 3 Mo; O to 1 Mo", "bonds_to_the_slab_Å": {"Mo1–Mo(s)": [2.6, 2.7, 2.72], "C2–Mo(s)": [2.35, 2.56], "C3–Mo(s)": [2.25], "C5–Mo(s)": [2.44, 2.6], "C7–Mo(s)": [2.37, 2.57], "C9–Mo(s)": [2.37, 2.44], "C11–Mo(s)": [2.01, 2.36, 2.54], "C13–Mo(s)": [2.29, 2.37, 2.43], "O14–Mo(s)": [2.17, 2.3], "N15–Mo(s)": [2.03, 2.05, 2.17], "O16–Mo(s)": [2.13]}, "own_bonds_Å": {"Mo1–C2": 2.13, "C2–C3": 1.45, "C3–C5": 1.44, "C5–C7": 1.47, "C2–C9": 1.5, "C7–C9": 1.5, "Mo1–C11": 2.6, "Mo1–O12": 2.16, "C11–O12": 1.25, "Mo1–C13": 1.98, "C13–O14": 1.33, "Mo1–O16": 2.21, "N15–O16": 1.43}, "bader_charge_e": -3.6, "bader_charges_e": {"Mo1": 1.16, "C2": -0.5, "C3": -0.19, "C5": -0.22, "C7": -0.26, "C9": -0.28, "C11": 0.19, "O12": -1.12, "C13": -0.1, "O14": -1.11, "N15": -0.7, "O16": -0.7}, "work_function_eV": {"clean": 4.84, "with_it": 4.6}, "d_band_centre_of_the_bonded_atoms_when_clean_eV": -0.2, "largest_move_of_a_slab_atom_Å": 0.21, "wavenumbers_cm-1": "86 108 126 151 185 203 238 241 248 250 274 285 308 324 342 354 367 377 402 424 425 436 472 525 544 574 693 724 725 742 764 826 848 913 937 986 1018 1103 1143 1180 1227 1293 1302 1425 3038 3044 3059 3091", "poses_and_their_eV_above_it_on_the_structures_mesh": [["Mo to 3 Mo; C to 2 Mo (×4); C to 1 Mo; C to 3 Mo (×2); O to 2 Mo; N to 3 Mo; O to 1 Mo", 0.0], ["Mo to 3 Mo; C to 1 Mo; C to 3 Mo; O to 1 Mo; N to 3 Mo; O to 2 Mo", 1.01], ["Mo to 4 Mo; C to 2 Mo; C to 3 Mo; O to 2 Mo (×2); N to 2 Mo", 1.21]], "structure_Å": "Mo1 0.00 0.00 2.10; C2 2.10 -0.37 2.14; C3 2.66 -1.70 2.32; H4 2.10 -2.55 2.70; C5 4.10 -1.64 2.24; H6 4.74 -2.42 2.65; C7 4.52 -0.23 2.13; H8 5.37 0.13 2.71; C9 3.26 0.58 2.08; H10 3.22 1.51 2.65; C11 -2.54 0.32 1.64; O12 -2.05 0.15 2.78; C13 0.05 1.93 1.64; O14 -0.36 3.18 1.80; N15 -1.63 -2.63 1.32; O16 -0.53 -2.14 2.10; Mo(s) 1.73 0.90 0.21; Mo(s) -0.08 -1.77 0.06; Mo(s) -1.06 0.91 -0.09; Mo(s) 2.67 -1.75 0.07; Mo(s) 5.35 -1.62 0.14; Mo(s) 4.43 0.89 0.04; Mo(s) -2.91 -1.63 0.07; Mo(s) -3.75 0.91 0.14; Mo(s) 0.86 3.45 0.02; Mo(s) -1.89 3.54 0.11; Mo(s) -1.85 -4.24 0.11"}, "doubts": ["Some of these results are doubtful; see the notes after them."], "notes_on_the_results": {"doubts": ["It has a ligand that touches its Mo only by another atom than the usual N, which is 3.19 Å away.", "It has a ring that lies on the slab, and holds its Mo by only one carbon, so it's well on the way to splitting.", "In DFT 2 of its 5 starts didn't stay whole, and the lowest of those became Mo(cyclo[CCHCHCHCH])N(CO)2* + O*, so this minimum may be a high and short-lived one, whose energy is no guide to how strongly the face binds it."]}, "run_times": ["a search for a fragment's poses with the learned potential PET-MAD (116 atoms): 1,411 s on 16 vCPUs (AMD EPYC).", "relaxations with a learned potential, and not DFT (116 atoms): 38 s on one shared H100.", "rev-vdW-DF2 relaxation of a slab, 6 runs (100 to 116 atoms): 112 to 1,100 s each on 16 vCPUs (AMD EPYC, Intel Xeon).", "rev-vdW-DF2 single point on a slab, with a search for lower electronic states, 3 runs (100 to 116 atoms): 64 to 815 s each on 16 vCPUs (AMD EPYC, Intel Xeon).", "r²SCAN+rVV10 single point on a slab, with a search for lower electronic states, 2 runs (100 to 116 atoms): 253 to 578 s each on 16 vCPUs (AMD EPYC).", "optB88-vdW single point on a slab, with a search for lower electronic states, 2 runs (100 to 116 atoms): 78 to 111 s each on 16 vCPUs (AMD EPYC).", "RPBE single point on a slab, with a search for lower electronic states, 2 runs (100 to 116 atoms): 63 to 216 s each on 16 vCPUs (AMD EPYC, Intel Xeon).", "rev-vdW-DF2 force constants of an adsorbate by finite differences in the DFT code, 3 runs (116 atoms): 1,321 to 3,668 s each on 16 vCPUs (AMD EPYC, Intel Xeon)."]}